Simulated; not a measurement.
{"formula": "AuSn6Se3S2", "space_group": "C2/m", "property": "electric field gradients and quadrupole couplings", "method": {"name": "r²SCAN+rVV10", "program": "dft", "known_error": "These runs use's own PAW data, which differ from the ground state's."}, "notes": ["The gradients are for atoms at rest. Vzz is the tensor's principal value of largest size. A coupling is the size of eQVzz/h, for the isotope's tabulated quadrupole moment Q (Stone, IAEA, INDC(NDS)-0833, 2021). A site's number counts its element's sites in the structure's order.", "Spin–orbit coupling is left out, which can move the gradients at and beside Au and Sn. In our tests it moved some heavy elements' by next to nothing, and Bi's in Bi₂Se₃ by over half."], "caution": "Some of these results are doubtful; see the notes after them.", "values": {"sites": {"Au": {"Vzz_1e21_V_per_m2": 3.3, "asymmetry": 0.14, "Vzz_axis": "at 49° to its shortest bond (to Sn)", "isotope": "197Au", "quadrupole_coupling_size_MHz": 43.6, "highest_NQR_line_MHz": 21.9}, "Sn1": {"Vzz_1e21_V_per_m2": -18.6, "asymmetry": 0.06}, "Sn2": {"Vzz_1e21_V_per_m2": -15.8, "asymmetry": 0.07}, "Se1": {"Vzz_1e21_V_per_m2": 8.15, "asymmetry": 0.23}, "Se2": {"Vzz_1e21_V_per_m2": 3.76, "asymmetry": 0.56}, "S": {"Vzz_1e21_V_per_m2": -0.2, "asymmetry": 0.43, "isotope": "33S", "quadrupole_coupling_size_MHz": 0.336, "highest_NQR_line_MHz": 0.173}}}, "structure": {"cell": {"a": 7.126, "b": 12.352, "c": 7.112, "beta": 108.93}, "sites": [["Au", "2a", 0, 0, 0], ["Sn", "4i", 0.244, 0, 0.7605], ["Sn", "8j", 0.2394, 0.1628, 0.2321], ["Se", "2d", 0, 0.5, 0.5], ["Se", "4h", 0, 0.1747, 0.5], ["S", "4g", 0, 0.3358, 0]], "relaxed_in": "r²SCAN+rVV10", "starting_structure": "a calculated one from the Alexandria database"}, "ground_state": {"method": "r²SCAN+rVV10", "program": "dft", "energy_above_hull_meV_per_atom": 79, "magnetic_order": "none"}, "notes_on_the_results": {"notes": ["At Au, a coarser mesh of k-points changes the gradient by 15%.", "By Löwdin's projections in the DFT code, Au's d orbitals hold 9.61 electrons, and dxy + dx²−y² − (dxz + dyz)/2 − dz² is −0.01, with z along the axis of Vzz. These counts move charge from anions to cations, so they compare only between sites with like neighbours, and to about 0.03 electron. A positive imbalance makes Vzz more positive, but uneven p orbitals, which aren't counted, often outweigh it.", "The gradient at Au is less sure than the known error says. Those of linear gold(I) were 11 to 38% too small, and those of square-planar gold(III) up to 1.9 mm/s off, most of all where the measured one is near zero.", "At Sn1, Sn2, Se1, Se2 and S, a coarser mesh of k-points may change the gradient by up to a quarter, or by 0.04 × 10²¹ V/m² where it is small."]}, "run_times": {"this_property": ["r²SCAN+rVV10 single point with electric field gradients (12 atoms, 9×9×9 k-mesh): 82 s on 16 vCPUs (Intel Xeon).", "r²SCAN+rVV10 single point with electric field gradients on a coarser k-mesh as a check (12 atoms, 288 k-points): 87 s on 4 vCPUs (Intel Xeon).", "r²SCAN+rVV10 single point (12 atoms, 288 k-points): 24 s on 16 vCPUs (AMD EPYC).", "Together these used 34 vCPU-minutes."]}}